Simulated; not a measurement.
{"material": "rutile TiO₂ with 4 Ta for Ti and 1 Ti vacancy in 12 formula units, in the lowest arrangement found, stress-free", "wanted": "its permittivity, soft modes and gap, as a capacitor's dielectric", "series": ["rutile TiO₂ with 4 M for Ti and 1 Ti vacancy in 12 formula units, in the lowest arrangement found, stress-free: M changes", "rutile TiO₂ with n times 4 Ta for Ti and 1 Ti vacancy, in the lowest arrangement found, stress-free: the share changes"], "method": "Plane-wave PAW DFT in VASP 6.6.1 (a patched build, r10), at 0 K and without spin, in a neutral periodic cell, Ti₇Ta₄O₂₄. It has a cutoff of 600 eV, mostly the GW potentials, a correction for Pulay stress, and 8 k-points, moved a quarter of a step off Γ. The learned potential PET-MAD relaxed all 174 distinct arrangements of the added and missing atoms. It then searched for distortions from 222 shaken starts, and PBEsol relaxed its lowest 6 minima and went on from the lowest. The arrangements had two searches, of which the second and longer favoured symmetric ones, and replaced the first only if PBEsol put it 3 meV per formula unit lower. As the cell repeats, its added Ta atoms form endless sheets of sites under 4.7 Å apart. Each functional relaxed the atoms and the lattice itself, and went on downhill wherever a vibration at Γ was unstable, alone or with a strain, whose stiffness was taken from the learned potential. So only distortions with this cell's period were tried. Force constants are by central differences: along all 102 directions in PBEsol, and along the soft and polar ones (25 in r²SCAN+rVV10 and 19 in the LDA) in the others, with PBEsol's between the rest. Optical permittivities and Born charges are by perturbation theory, which VASP doesn't have for meta-GGAs. So each permittivity that is labelled r²SCAN+rVV10 has that functional's structure and forces, but PBEsol's optical part and Born charges on that structure. For fields of 1 MV/cm, the atoms are relaxed at fixed strain under the field's forces on their zero-field Born charges, with the symmetry that the field leaves. Gaps are on a finer mesh through Γ. A hybrid's is for the r²SCAN+rVV10 structure, as PBEsol's gap there plus the hybrid's change from it on a coarse mesh. The dielectric-dependent hybrid is PBE0 with its share of exact exchange set to 1 over PBEsol's mean optical permittivity there.", "definitions": "Permittivities are relative and at fixed strain, for one domain with classical ions at 0 K, and have no part from moving walls, hopping defects or carriers. a, b and c are the conventional axes of the ideal rutile structure, as this cell deforms them. Where it shears them, values along a, b and c are along the three perpendicular directions that lie nearest to them. A mean is a third of the trace. A numerical range is for every force constant being 0.1 eV/Å² stiffer or softer, and a permittivity is given as over a value where a direction that carries a dipole is too flat to resolve. The permittivity between two fields is the change in electric displacement over the change in field, each applied to the relaxed cell. An axis's soft mode is the lowest transverse vibration that gives at least a tenth of the ions' permittivity along it, or else the one that gives most. Where several give about a tenth, a slight change in the forces can change which that is. A negative frequency is an imaginary one. A polar distortion is one that allows a polarisation which the ions on their ideal sites wouldn't, and may be only a dopant's off-centring. Shifts are from the nearest ideal sites, less the anions' mean shift. Their polarisation has no part from the electrons, and includes that of the atoms that move around a dopant or vacancy, which isn't ferroelectricity. Space groups hold within 0.012 Å, and coordinations are Hoppe's effective ones. A cell's framework is the bonds of the cations on Ti's sites, up to 1.3 times each one's mean length. The cell counts as its phase while it keeps most of the ideal framework's bonds, gains few others, and keeps roughly its shape, so it may be tilted, distorted, or rebuilt around a dopant.", "known_errors": ["Against measurements, where the first method is judged by marks that were set beforehand. In these checks alone, a cell with any polar distortion counts as having a 1/ε of 0, since none of the measured crystals is ferroelectric.", "1/ε of rutile, anatase, SnO₂ and GeO₂ at room temperature, in r²SCAN+rVV10, PBEsol and the LDA: 7 values are off by a mean 27%, 31% and 21%, or with signs −23%, −31% and −19% (mark 20%). That misses.", "1/ε of rutile, titanates and BaZrO₃ under 50 K, in r²SCAN+rVV10, PBEsol and the LDA: 6 values are off by a mean 32%, 49% and 31%, or with signs −27%, −49% and −2.7% (mark 20%). That misses.", "1/ε between undoped oxides or their axes, in r²SCAN+rVV10, PBEsol and the LDA: 20 changes are off by 23%, 24% and 26% of their mean size (mark 50%); the sign is right in 20, 20 and 20 of 20 (mark 80%). That passes. Scored again afterwards, with each polar cell's own permittivity: 20 changes are off by 24%, 26% and 26% of their mean size; the sign is right in 20, 19 and 20 of 20.", "1/ε with doping or alloying, in rutile, perovskites and MgO, where Al in rutile has only a sign, in r²SCAN+rVV10, PBEsol and the LDA: 7 changes are off by 132%, 122% and 136% of their mean size (mark 50%); the sign is right in 8, 5 and 7 of 10 (mark 80%). That misses. Scored again afterwards, with each polar cell's own permittivity: 7 changes are off by 62%, 72% and 63% of their mean size; the sign is right in 8, 6 and 7 of 10.", "SrTiO₃'s permittivity between ±1 MV/cm at room temperature, from a fit that is probably extrapolated, and which of two directions in rutile a field lowers more, in r²SCAN+rVV10, PBEsol and the LDA: 1 value is off by 39%, 54% and 17%, or with signs 39%, 54% and 17% (mark 30%); the sign is right in 1, 1 and 1 of 1 (mark 100%). That misses.", "Undoped oxides' soft modes at room temperature, in r²SCAN+rVV10, PBEsol and the LDA: 11 values are off by a mean 17%, 27% and 15%, or with signs −14%, −27% and −9% (mark 15%). That misses.", "Undoped oxides' lattice constants at room temperature, in r²SCAN+rVV10, PBEsol and the LDA: 12 values are off by a mean 0.2%, 0.3% and 1.2%, or with signs −0.2%, −0.3% and −1.2% (mark 0.5%). That passes.", "Undoped oxides' optical permittivity, which for the first method is PBEsol's on its structure, in r²SCAN+rVV10, PBEsol and the LDA: 7 values are off by a mean 15%, 16% and 15%, or with signs 15%, 16% and 15% (mark 10%). That misses.", "Undoped oxides' gaps, mostly optical ones, in HSE06, the dielectric-dependent hybrid, r²SCAN+rVV10, PBEsol and the LDA: 18 values are off by a mean 8%, 6%, 29%, 42% and 40%, or with signs −2.6%, 3.0%, −29%, −42% and −40% (mark 10%); 11 changes are off by 38%, 20%, 38%, 48% and 43% of their mean size (mark 50%); the sign is right in 10, 11, 10, 9 and 10 of 11 (mark 80%). That passes.", "Undoped rutile TiO₂ is much too soft here. Its permittivity in r²SCAN+rVV10 is about 270 along a and 440 along c, against a measured 90 and 167 at room temperature, and 115 and 251 at 4 K (Samara and Peercy). So it probably turns polar too readily with strain or dopants. In PBEsol even the stress-free crystal distorts, by its vibration at (½, ½, ¼), which the real one doesn't.", "A ferroelectric cell's permittivity is that of one frozen domain. So a dopant or strain that makes it more polar can lower it here, and yet raise it at room temperature, by bringing the Curie point nearer. No such permittivity has a check against measurements.", "A finer k-mesh moved a soft mode's force constant by up to 0.1 eV/Å² in rutile, anatase and SrTiO₃, which is about 3% of a permittivity of 100, and 30% of one of 1,000. Equivalent axes can differ by as much. Four cases were repeated whole on finer meshes, which moved their gaps by under 1%.", "In the first 63 repeats in Quantum ESPRESSO, with other potentials, PBEsol's 1/ε differed by a median 3%. Soft crystals differed more: KTaO₃'s permittivity was about 330 here and 2,500 there, and BaO's 109 and 75.", "A doped cell is one arrangement, and not an average over them. So the arrangement, and the cell's shape, can decide the sign of a change, and of a trend with the share.", "The learned potential slightly favours polar forms. Of the first 135 cells that were searched again from another seed, two ended lower, by 1 and 4 meV per formula unit. "], "doubts": ["Some of these results are doubtful; see the notes after them."], "static_permittivity_along_a_b_c": {"r²SCAN+rVV10": [325, 317, 345], "PBEsol": [207, 204, 720], "LDA": [233, 233, 244]}, "mean_static_permittivity": {"r²SCAN+rVV10": 329, "PBEsol": 376, "LDA": 237}, "principal_static_permittivities": {"r²SCAN+rVV10": [109, 345, 530], "PBEsol": [105, 293, 730], "LDA": [99.4, 244, 367]}, "optical_permittivity_along_a_b_c": {"PBEsol on the r²SCAN+rVV10 structure": [6.51, 6.49, 6.92], "PBEsol": [6.46, 6.44, 6.86], "LDA": [6.55, 6.55, 6.96]}, "along c (the most polarisable axis in PBEsol)": {"static_permittivity's_numerical_range": {"r²SCAN+rVV10": [279, 464], "PBEsol": [438, 2830], "LDA": [213, 289]}, "permittivity_between_fields_of_±1_MV_per_cm": {"r²SCAN+rVV10": 149, "PBEsol": 199, "LDA": 143}, "polarisation_gained_in_each_field_uC_per_cm2": {"r²SCAN+rVV10": [13.06, 13.06], "PBEsol": [13.13, 21.99], "LDA": [12.62, 12.62]}, "energy_stored_in_each_field_J_per_cm3": {"r²SCAN+rVV10": [4.89, 4.89], "PBEsol": [4.6, 4.69], "LDA": [5.19, 5.19]}}, "soft_mode_along_a_b_c_per_cm": {"r²SCAN+rVV10": [26, 26, 46], "PBEsol": [26, 36, 26], "LDA": [30, 30, 57]}, "its_share_of_the_ions'_permittivity": {"r²SCAN+rVV10": [0.61, 0.66, 0.85], "PBEsol": [0.12, 0.33, 0.77], "LDA": [0.57, 0.57, 0.8]}, "the_cell's_lowest_and_highest_optical_vibration_per_cm": {"PBEsol": [26, 947]}, "gap_eV": {"r²SCAN+rVV10": 2.26, "PBEsol": 1.94, "LDA": 1.89, "HSE06": 3.47, "dielectric-dependent hybrid": 3.28}, "dielectric-dependent_hybrid's_share_of_exact_exchange": 0.151, "space_group": {"r²SCAN+rVV10": "Pm, barely polar", "PBEsol": "P1, with a polar distortion", "LDA": "Pmmm"}, "a_b_c_A": {"r²SCAN+rVV10": [4.652, 4.652, 2.999], "PBEsol": [4.662, 4.662, 2.994], "LDA": [4.625, 4.625, 2.97]}, "angles_deg": {"r²SCAN+rVV10": [90.0, 90.0, 89.9], "PBEsol": [90.0, 90.0, 89.9], "LDA": [90.0, 90.0, 90.0]}, "volume_per_formula_unit_A3": {"r²SCAN+rVV10": 32.45, "PBEsol": 32.54, "LDA": 31.77}, "mean_polar_shift_of_Ti_along_a_b_c_A": {"r²SCAN+rVV10": [0.003, 0.002, 0.0], "PBEsol": [0.024, 0.019, 0.02], "LDA": [0.0, 0.0, 0.0]}, "polarisation_of_the_ions'_shifts_by_formal_charges_uC_per_cm2": {"r²SCAN+rVV10": 0.4, "PBEsol": 4.3, "LDA": 0.0}, "what_explains_them_in_r²SCAN+rVV10": {"by_element": {"Ti": {"mean_bond_A": 1.947, "shortest_bond_A": 1.813, "coordination": 5.6, "largest_shift_A": 0.16, "mean_PBEsol_born_charge_along_a_b_c_e": [5.76, 5.76, 7.03]}, "Ta": {"mean_bond_A": 1.965, "shortest_bond_A": 1.843, "coordination": 5.6, "largest_shift_A": 0.19, "mean_PBEsol_born_charge_along_a_b_c_e": [8.0, 8.0, 6.96]}, "O": {"largest_shift_A": 0.21, "mean_PBEsol_born_charge_along_a_b_c_e": [-3.02, -3.01, -3.21]}}, "framework's_bonds": {"ideal": 66, "lost": 0, "new": 0}, "valence_edge": {"over_the_mean_potential_at_the_oxygen_cores_eV": 122.67, "elements'_shares": {"O": 0.98}}, "conduction_edge": {"over_the_mean_potential_at_the_oxygen_cores_eV": 124.93, "elements'_shares": {"Ti": 0.92, "O": 0.05}}}, "changes": {"from": "rutile TiO₂, stress-free", "1000 over the mean static permittivity": {"r²SCAN+rVV10": -0.1, "PBEsol": 0.6, "LDA": 0.1, "methods_agree_on_the_sign": "too close to tell"}, "the permittivity between fields of ±1 MV/cm along the most polarisable axis": {"r²SCAN+rVV10": -155.0, "PBEsol": -216.0, "LDA": -129.0, "methods_agree_on_the_sign": "yes"}, "the gap, in eV": {"r²SCAN+rVV10": 0.05, "PBEsol": 0.07, "LDA": 0.05, "HSE06": 0.07, "dielectric-dependent hybrid": 0.28, "methods_agree_on_the_sign": "yes"}}, "r²SCAN+rVV10_structure": {"cell_A": [[4.654, 4.654, 0.0], [4.65, -4.649, 0.0], [0.0, 0.0, -8.997]], "fractional_positions": {"Ti": "0.9999 0.5013 0.8509; 0.9999 0.5013 0.1491; 0.5007 0.0001 0.8413; 0.0004 0.9967 0.6719; 0.0004 0.9967 0.3281; 0.5007 0.0001 0.1587; 0.0010 0.0049 0.0000", "Ta": "0.9997 0.4967 0.5000; 0.5001 0.0003 0.5000; 0.4998 0.5003 0.6879; 0.4998 0.5003 0.3121", "O": "0.0001 0.1926 0.8333; 0.0001 0.8072 0.8333; 0.1959 0.5002 0.6651; 0.9998 0.1957 0.5000; 0.9998 0.8037 0.5000; 0.1959 0.5002 0.3349; 0.0001 0.1926 0.1667; 0.0001 0.8072 0.1667; 0.1853 0.5003 0.0000; 0.4997 0.2828 0.8173; 0.2981 0.9998 0.6627; 0.7017 0.9998 0.6628; 0.4999 0.3048 0.5000; 0.2981 0.9998 0.3373; 0.7017 0.9998 0.3372; 0.4997 0.2828 0.1827; 0.3039 0.0005 0.0000; 0.6963 0.0005 0.0000; 0.4997 0.7173 0.8177; 0.4999 0.6952 0.5000; 0.4997 0.7173 0.1823; 0.8037 0.5002 0.6652; 0.8037 0.5002 0.3348; 0.8145 0.5004 0.0000"}}, "notes_on_the_results": {"doubts": ["In r²SCAN+rVV10 and PBEsol a vibration that carries a dipole is so soft that the static permittivity along c (the most polarisable axis in PBEsol) is uncertain by more than 20%.", "The cell has a polar distortion in r²SCAN+rVV10 and PBEsol but not in the LDA, so their static permittivities lie on opposite sides of a polar instability.", "In PBEsol a field of 1 MV/cm seems to switch the cell to another polarisation or form, which may even lie slightly lower, so the permittivity between the fields includes that jump, and may not be reversible.", "In PBEsol the cell is polar, so its permittivity may be a frozen ferroelectric's, and far from that at room temperature."]}, "run_times": ["a search with the learned potential PET-MAD, 3 runs (35 atoms): 192 to 294 s each on 16 vCPUs (AMD EPYC).", "a search with the learned potential PET-MAD, 3 runs (35 atoms): 291 to 472 s each on 32 vCPUs (AMD EPYC).", "PBEsol relaxation in VASP, 21 runs (35 atoms): 323 to 1,073 s each on 32 vCPUs (AMD EPYC, Intel Xeon).", "PBEsol forces on displaced atoms in VASP, 26 runs (35 atoms): 1,132 to 3,115 s each on 32 vCPUs (AMD EPYC, Intel Xeon).", "r²SCAN+rVV10 relaxation in VASP, 5 runs (35 atoms): 521 to 1,314 s each on 32 vCPUs (AMD EPYC).", "PBEsol permittivity and Born charges by perturbation theory in VASP, 3 runs (35 atoms): 1,259 to 2,775 s each on 32 vCPUs (AMD EPYC, Intel Xeon).", "r²SCAN+rVV10 forces on displaced atoms in VASP, 18 runs (35 atoms): 558 to 1,599 s each on 32 vCPUs (AMD EPYC, Intel Xeon).", "r²SCAN+rVV10 relaxation under constant forces in VASP, 4 runs (35 atoms): 514 to 1,424 s each on 32 vCPUs (AMD EPYC, Intel Xeon).", "r²SCAN+rVV10 levels on a fine mesh in VASP (35 atoms): 524 s on 32 vCPUs (Intel Xeon).", "PBEsol relaxation under constant forces in VASP, 2 runs (35 atoms): 881 to 1,095 s each on 32 vCPUs (AMD EPYC).", "PBEsol levels on a fine mesh in VASP, 4 runs (35 atoms): 399 to 739 s each on 32 vCPUs (AMD EPYC, Intel Xeon).", "LDA relaxation in VASP, 3 runs (35 atoms): 323 to 627 s each on 32 vCPUs (AMD EPYC, Intel Xeon).", "LDA forces on displaced atoms in VASP, 7 runs (35 atoms): 266 to 2,181 s each on 32 vCPUs (AMD EPYC, Intel Xeon).", "LDA permittivity and Born charges by perturbation theory in VASP (35 atoms): 864 s on 32 vCPUs (AMD EPYC).", "LDA relaxation under constant forces in VASP (35 atoms): 459 s on 32 vCPUs (Intel Xeon).", "LDA levels on a fine mesh in VASP (35 atoms): 657 s on 32 vCPUs (AMD EPYC).", "HSE06 single point in VASP, 3 runs (35 atoms): 1,793 to 6,154 s each on 32 vCPUs (AMD EPYC).", "dielectric-dependent hybrid single point in VASP (35 atoms): 1,935 s on 32 vCPUs (Intel Xeon)."]}